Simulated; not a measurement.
{"formula": "Cs2SnBr6", "space_group": "Fm-3m", "property": "relaxed structure and ground state", "method": {"name": "PBE+D3", "program": "dft", "in_general": "The crystal is relaxed with density functional theory in a plane-wave PAW code, using PBE+D3, with spin. That is PBE, a GGA functional, with the D3(BJ) correction for dispersion forces. DFT starts from a learned potential's guess (PET-MAD or PET-OMat) where that lies near the starting structure, and from the starting structure too where the guess goes far. A few collinear magnetic orders are tried wherever a moment survives, and the relaxation keeps the starting symmetry unless such an order lowers it. All this is at 0 K, for perfectly ordered crystals, without zero-point energy, spin–orbit coupling or a Hubbard U."}, "values": {"volume_Å3_per_atom": 35.98, "density_g_per_cm3": 4.43, "formation_energy_eV_per_atom": -1.291, "band_gap_eV": 1.26, "least_direct_gap_eV": 1.26, "magnetic_order": "none"}, "structure": {"cell": {"a": 10.901}, "sites": [["Cs", "8c", 0.25, 0.25, 0.25], ["Sn", "4a", 0, 0, 0], ["Br", "24e", 0.2428, 0, 0]], "relaxed_in": "PBE+D3", "starting_structure": "a calculated one from the Materials Project", "before_relaxation": {"space_group": "Fm-3m", "cell": {"a": 10.986}, "sites": [["Cs", "8c", 0.25, 0.25, 0.25], ["Sn", "4a", 0, 0, 0], ["Br", "24e", 0.2394, 0, 0]]}}, "notes_on_the_results": {"notes": ["Relaxed Cs₂SnBr₆: space group Fm-3m, 9 atoms in the primitive cell, 35.98 Å³ per atom, 4.43 g/cm³", "Neighbours: Cs has 12 Br at 3.85 Å [CsBr₁₂ cuboctahedron]. Sn has 6 Br at 2.65 Å [SnBr₆ octahedron]. Br has 1 Sn at 2.65 Å and 4 Cs at 3.85 Å.", "Formation energy: −1.291 eV per atom, from bcc Cs (space group Im-3m), white Sn (space group I4_1/amd; PBE+D3 puts this form 49 meV per atom lower than grey Sn) and solid Br₂ (space group Cmce).", "Magnetism: no moments survive from a start with parallel spins.", "Band gap (PBE+D3): 1.26 eV, direct, at Γ."]}, "run_times": {"this_calculation": ["PBE+D3 single point (9 atoms, 3×3×3 k-mesh, spin-polarised): 9 s on 4 vCPUs (AMD EPYC).", "PBE+D3 relaxation, 2 runs (9 atoms): 7 s (3×3×3 k-mesh, 5 steps) and 7 s (5×5×5 k-mesh, 2 steps) on 4 vCPUs (AMD EPYC).", "PBE+D3 single point with band energies, 2 runs (9 atoms, 3×3×3 k-mesh): 3 s (bands at 2 k-points) and 8 s (bands at 20 k-points) on 4 vCPUs.", "s-dftd3, D3 dispersion energies at several volumes (9 atoms): 2 s on 4 vCPUs (AMD EPYC).", "Together these used 2.4 vCPU-minutes."]}}